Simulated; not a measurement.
{"formula": "C7H10NO6P", "space_group": "P-1", "property": "orbital make-up of the electronic states", "method": {"name": "r²SCAN+rVV10, with Löwdin's projections of the states", "program": "our DFT code", "known_error": "In our tests on 61 crystals, our DFT code and VASP agreed within 0.05 eV on a centre and 1 point on a share nine times in ten, but another choice of orbitals often changes a share by 10 to 60% of itself, and typically moves a centre by 0.1 eV, or by 0.3 for an early metal's d and 0.7 for a metal's p."}, "notes": ["Our DFT code projects the states on free atoms' orbitals, made orthogonal by Löwdin's method, and our own script averages over energy, so counts and shares are approximate.", "A shell's centre is the mean energy of the middle 80% of its filled states, over all its element's atoms, and its marks are the means around their 10% and 90% points. Its count includes its share of the bonds, so a formally empty shell has one too.", "What a shell has below the lowest energy that is counted, as in the 2s bands of N, O and F, is left out, so its count can be short.", "Energies are from the valence-band top, and states are counted down to −12 eV. A shell may have gaps between its marks, so its centre is a mean and needn't be a level. Weight in a distant band can pull a mark far out, and the centre too.", "The shares of the highest filled and the lowest empty state are means over any states that are degenerate with them. Those within 0.3 eV can differ, since a flatter band nearby can outweigh that state.", "The rest of the states lies in shells that aren't named, such as most elements' outer s, or in no orbital, as between the atoms.", "The remaining notes are on the crystal's structure and ground state.", "In a crystal of molecules, the gap in r²SCAN+rVV10 was typically 35 to 45% narrower than by G₀W₀ in our tests."], "structure": {"cell": {"a": 4.806, "b": 9.8, "c": 10.181, "alpha": 106.78, "beta": 100.27, "gamma": 94.4}, "sites": [["C", "2i", 0.0339, 0.1833, 0.4488], ["C", "2i", 0.0908, 0.7426, 0.3232], ["C", "2i", 0.1206, 0.3769, 0.7168], ["C", "2i", 0.1308, 0.8387, 0.4586], ["C", "2i", 0.2399, 0.3033, 0.4896], ["C", "2i", 0.274, 0.7645, 0.2265], ["C", "2i", 0.2831, 0.4003, 0.6239], ["H", "2i", -0.0042, 0.8928, 0.6552], ["H", "2i", 0.0219, 0.5404, 0.8777], ["H", "2i", 0.1544, 0.0056, 0.91], ["H", "2i", 0.2061, 0.4239, 0.9339], ["H", "2i", 0.2936, 0.9312, 0.491], ["H", "2i", 0.3716, 0.3185, 0.4176], ["H", "2i", 0.3763, 0.543, 0.8763], ["H", "2i", 0.3315, 0.8135, 0.839], ["H", "2i", 0.4486, 0.4923, 0.6594], ["H", "2i", 0.4609, 0.1045, 0.8044], ["P", "2i", 0.2257, 0.2072, 0.0795], ["O", "2i", 0.0465, 0.8451, 0.8852], ["O", "2i", 0.2405, 0.1087, 0.9268], ["O", "2i", 0.262, 0.3623, 0.0818], ["O", "2i", 0.2871, 0.6719, 0.1188], ["O", "2i", 0.4278, 0.8936, 0.2681], ["O", "2i", 0.4776, 0.1813, 0.1873], ["N", "2i", 0.1845, 0.4771, 0.8581]], "relaxed_in": "r²SCAN+rVV10", "starting_structure": "a measured one from the Crystallography Open Database"}, "values": {"filled_shells": {"C 2p": {"electrons_per_atom": 2.7, "centre_eV": -4.22, "lower_mark_eV": -9.0, "upper_mark_eV": -0.3}, "H 1s": {"electrons_per_atom": 0.5, "centre_eV": -6.1, "lower_mark_eV": -9.5, "upper_mark_eV": -2.6}, "P 3p": {"electrons_per_atom": 1.1, "centre_eV": -5.35, "lower_mark_eV": -8.0, "upper_mark_eV": -2.5}, "O 2p": {"electrons_per_atom": 4.9, "centre_eV": -3.15, "lower_mark_eV": -7.6, "upper_mark_eV": -0.6}, "N 2p": {"electrons_per_atom": 3.9, "centre_eV": -6.9, "lower_mark_eV": -8.9, "upper_mark_eV": -3.4}}, "shares_within_0.3_eV_of_the_valence_band_top_percent": {"C 2p": 64, "O 2p": 33, "N 2p": 2, "H 1s": 1, "the rest": 1}, "shares_within_0.3_eV_of_the_conduction_band_bottom_percent": {"C 2p": 79, "O 2p": 16, "H 1s": 1, "the rest": 4}, "shares_of_the_highest_filled_state_percent": {"C 2p": 93, "O 2p": 6, "the rest": 1}, "shares_of_the_lowest_empty_state_percent": {"C 2p": 79, "O 2p": 16, "H 1s": 1, "the rest": 4}}, "ground_state": {"method": "r²SCAN+rVV10", "program": "our DFT code", "energy_above_hull_meV_per_atom": 128, "magnetic_order": "none"}, "notes_on_the_results": {"notes": ["The remaining notes are on the crystal's structure and ground state.", "Its volume ends 5% smaller than in the measured structure from which it began. The calculation leaves out thermal and zero-point expansion."]}, "run_times": {"this_property": ["Our DFT code, r²SCAN+rVV10 single point with density of states (50 atoms, 54 k-points, 432-point k-mesh for the density of states): 56 s on 16 vCPUs (AMD EPYC)."]}}